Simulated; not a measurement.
{"formula": "Ba2ZnSi2S7", "space_group": "C2/c", "property": "relaxed structure and formation energy", "method": {"name": "r²SCAN+rVV10", "program": "dft", "known_error": "On compounds with a large volume per atom in our tests, it missed measured formation enthalpies by 0.06 eV per atom and volumes by 1.7% on average. Its competing phases and elements may have used one too. Put on one zero, their energies agreed within 0.13 meV per atom in nine of ten, but about one magnetic run in fifty ended in another state."}, "notes": ["A learned potential took the relaxation's first steps, and DFT finished it. No distortion of lower symmetry was looked for, except any that an order of spins or orbitals brings, so the crystal may be unstable against one.", "The hull is built from a list of measured and predicted phases of these elements, in the same method. Most of those were relaxed by a learned potential and then loosely by DFT, which in a few left the potential's cell as it was.", "A label such as S1 counts that element's sites, in the structure's order.", "The formation energy is relative to bcc Ba, hcp Zn, diamond Si and orthorhombic S₈.", "Our list of phases has no other structure of this formula, so none was compared.", "The gap in r²SCAN+rVV10 is typically 20 to 30% too narrow, by our tests."], "values": {"formation_energy_eV_per_atom": -1.469, "energy_above_hull_meV_per_atom": 12, "cohesive_energy_eV_per_atom": 4.58, "band_gap_eV": 3.16, "gap_is_direct": false, "least_direct_gap_eV": 3.18, "density_g_per_cm3": 3.42, "volume_Å3_per_atom": 25.07, "magnetic_order": "none", "dimensions_of_bonding": 3, "is_polar": false, "nearest_neighbours_Å": {"Si–S": 2.07, "Zn–S": 2.3, "Ba–S": 3.19}, "neighbours": {"Ba": "8 S at 3.19 to 3.33 Å", "Zn": "4 S (2 at 2.30 and 2 at 2.32 Å) [ZnS₄ tetrahedron, angles 103 to 123°]", "Si": "4 S at 2.07 to 2.20 Å [SiS₄ tetrahedron, angles 97 to 119°]", "S1": "2 Si at 2.20 Å (125° apart) and 2 Ba at 3.28 Å", "S2 and S4": "1 Si at 2.12 to 2.13 Å, 1 Zn at 2.30 to 2.32 Å (Si–S–Zn 110°) and 2 Ba at 3.19 to 3.33 Å", "S3": "1 Si at 2.07 Å and 3 Ba (1 at 3.27, 1 at 3.29 and 1 at 3.31 Å)"}, "shortest_distances_of_other_pairs_Å": {"Zn–Si": 3.63, "Si–Si": 3.91, "Ba–Si": 3.95}, "lowest_mixture_of_other_formulas": [{"formula": "BaSi2S5", "space_group": "Fd-3m", "share_of_atoms": 0.444, "formation_energy_eV_per_atom": -1.289, "structure_is_by_analogy": true}, {"formula": "Ba2SiS4", "space_group": "P2_1/m", "share_of_atoms": 0.389, "formation_energy_eV_per_atom": -1.919, "structure_is_by_analogy": true}, {"formula": "ZnS", "space_group": "F-43m", "share_of_atoms": 0.167, "formation_energy_eV_per_atom": -0.973, "structure_is_from": "the Materials Project"}], "energy_above_that_mixture_meV_per_atom": 12}, "structure": {"cell": {"a": 10.141, "b": 12.705, "c": 10.111, "beta": 112.51}, "sites": [["Ba", "8f", 0.2281, 0.0471, 0.4706], ["Zn", "4e", 0, 0.744, 0.25], ["Si", "8f", 0.1163, 0.2892, 0.1341], ["S", "4e", 0, 0.369, 0.25], ["S", "8f", 0.0241, 0.3694, 0.9356], ["S", "8f", 0.107, 0.1264, 0.1351], ["S", "8f", 0.1795, 0.143, 0.751]], "relaxed_in": "r²SCAN+rVV10", "before_relaxation": {"source": "a guess, made by putting other elements into another crystal's structure, and relaxing or resizing it with learned potentials", "space_group": "C2/c", "cell": {"a": 10.187, "b": 12.76, "c": 10.136, "beta": 112.02}, "sites": [["Ba", "8f", 0.2289, 0.0484, 0.47], ["Zn", "4e", 0, 0.7444, 0.25], ["Si", "8f", 0.1165, 0.2878, 0.1335], ["S", "4e", 0, 0.3668, 0.25], ["S", "8f", 0.0262, 0.3685, 0.9364], ["S", "8f", 0.1068, 0.1254, 0.1342], ["S", "8f", 0.1811, 0.1443, 0.753]]}}, "notes_on_the_results": {"notes": ["Through its 8 S, Ba shares edges with 5 Ba and 3 Si, and corners with 1 Ba, 4 Zn and 3 Si. Through its 4 S, Zn shares corners with 8 Ba and 4 Si. Through its 4 S, Si shares edges with 3 Ba, and corners with 3 Ba, 2 Zn and 1 Si (Si–S–Si 125°).", "The relaxed crystal is itself among the listed phases, one built by analogy with a form of Ba₂ZnSi₂O₇.", "No moments survive from a start with parallel spins.", "The band gap is indirect, from the zone-boundary point k = (0, 1, 0) to Γ. The least direct gap lies at Γ. Here k is in the reciprocal axes of the conventional cell."]}, "run_times": {"relaxation_and_ground_state": ["The learned potential PET-MAD, first guess at the structure, which DFT may not use (24 atoms): 13 s on 4 vCPUs (Intel Xeon).", "r²SCAN+rVV10 single point, 2 runs (24 atoms): 11 s (18 k-points, spin-polarised) and 15 s (84 k-points) on 16 vCPUs (AMD EPYC).", "r²SCAN+rVV10 relaxation (24 atoms, 18 k-points, 5 steps): 12 s on 16 vCPUs (AMD EPYC).", "r²SCAN+rVV10 single point with band energies, 2 runs (24 atoms, 18 k-points): 10 s (bands at 19 k-points) and 20 s (bands at 59 k-points) on 16 vCPUs (AMD EPYC).", "Together these used 19 vCPU-minutes."]}}